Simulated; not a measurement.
{"formula": "CaB5O8(OH)·H2O", "space_group": "P2_1/c", "property": "point defect", "of": {"defect": "interstitial H"}, "method": {"name": "r²SCAN+rVV10 supercell at one k-point, searched from several starting structures in PBEsol, corrected for its size, and set against HSE06's band edges", "program": "VASP 6.6.1, with our DFT code for the band edges and the permittivity, and pydefect 0.10.1 for the correction", "known_error": "Hydrogen's levels were 0.07 eV from measured ones on average in eight semiconductors, though in wide gaps it came out deep where a shallow state is also seen; formation energies were 0.5 eV off for Schottky and Frenkel pairs, nearly all in halides, and a like calculation of neutral oxygen vacancies was 0.8 eV off."}, "notes": ["Charges from +1 to −1 were calculated, in a supercell of 228 atoms whose images lie 11.2 Å apart. There, at one mean-value k-point, away from Γ, VASP relaxed eleven defect structures with PBEsol, and then, with r²SCAN+rVV10, the best at each charge that the defect held. A relaxation stops, often at its first step in the second functional, once it is predicted to gain under 4 meV more in the first or 8 meV in the second, and that gain is counted. One that runs out of steps may have up to 50 meV left. The size correction (after Kumagai and Oba) uses a static permittivity of 6.0 to 8.0 by axis.", "Only its likeliest places were calculated, so a lower one may have been missed. Only the nearest neighbours are listed, so longer bonds may be left out. HSE06 often makes so wide a gap too narrow, by a few tenths of an eV or, in the widest, by over 2 eV, so levels may lie further from one edge or both than is given, and one just inside the true gap may be missed. The edges' error also passes into the formation energies of charged states, and of those with a shallow or localised carrier.", "The remaining notes are on the crystal's structure and ground state.", "The gap in r²SCAN+rVV10 is typically 20 to 30% too narrow, by our tests."], "values": {"host_band_gap_eV": 7.33, "stable_charges": [1, -1], "transition_levels": [{"charges": "+1/-1", "above_valence_band_eV": 4.16, "below_conduction_band_eV": 3.16}], "formation_energy_with_fermi_level_at_valence_band_top_eV": {"+1": -2.48, "-1": 5.85}, "formation_energy_with_fermi_level_in_mid_gap_eV": 1.18, "growth_for_these_energies": {"favours_the_defect": "most", "chemical_potentials_from_elements_at_0_K_eV": {"H": -0.71}, "in_equilibrium_with": ["the phases into which the crystal would decompose, in its place", "H₂ gas at 1000 K and 1 bar"]}, "opposite_growth": {"chemical_potentials_from_elements_at_0_K_eV": {"H": -1.09}, "in_equilibrium_with": ["the phases into which the crystal would decompose, in its place", "O₂ gas at 1000 K and 1 bar", "solid CaB₄O₇ from the Materials Project", "solid CaB₃O₄(OH)₃ from the Materials Project", "solid Ca₂B₁₀O₁₆[B(OH)₃](OH)₂·H₂O"], "adds_to_formation_energy_eV": 0.38}}, "structure": {"cell": {"a": 6.511, "b": 19.355, "c": 6.513, "beta": 119.4}, "sites": [["Ca", "4e", 0.1813, 0.1933, 0.0414], ["H", "4e", 0.1213, 0.0391, -0.0542], ["H", "4e", 0.1764, 0.5426, 0.093], ["H", "4e", 0.374, 0.0519, 0.1571], ["B", "4e", 0.0872, 0.155, 0.551], ["B", "4e", 0.2222, 0.6841, 0.3487], ["B", "4e", 0.3229, 0.6716, 0.0417], ["B", "4e", 0.3239, 0.0491, 0.6478], ["B", "4e", 0.4866, 0.6599, 0.7685], ["O", "4e", 0.0099, 0.1912, 0.3204], ["O", "4e", 0.0921, 0.6659, 0.8764], ["O", "4e", 0.1082, 0.0813, 0.5249], ["O", "4e", 0.2149, 0.0718, 0.0677], ["O", "4e", 0.2724, 0.6905, 0.5745], ["O", "4e", 0.3, 0.1884, 0.7257], ["O", "4e", 0.3337, 0.5217, 0.1632], ["O", "4e", 0.3902, 0.6721, 0.282], ["O", "4e", 0.4733, 0.5855, 0.7393], ["O", "4e", 0.5023, 0.6781, 0.9968]], "relaxed_in": "r²SCAN+rVV10", "starting_structure": "a measured one from the Crystallography Open Database"}, "ground_state": {"method": "r²SCAN+rVV10", "program": "our DFT code", "energy_above_hull_meV_per_atom": 8, "magnetic_order": "none"}, "notes_on_the_results": {"notes": ["Aligned by the mean electrostatic potential, HSE06's valence-band top lies 0.82 eV below r²SCAN+rVV10's, and its conduction-band bottom 0.46 eV above r²SCAN+rVV10's, whose gap is 6.04 eV with the supercell's settings. Unless it is said below, a deep level stays put while those edges move, so its depth changes by that edge's shift.", "The level (+1/−1) takes more than one electron at once (negative U), and there the charge 0 lies 1.47 eV higher.", "At a charge of +1, it has 1 O at 0.99 Å, and one H atom has moved 0.9 Å away from it. At a charge of −1, it has 1 B at 1.22 Å.", "These energies put the crystal 8 meV per atom above its competing phases of other formulas, which is within the functional's error, so it is taken as level with them, which narrows the chemical potentials' range or fixes them.", "With the Fermi level at the valence-band top, the formation energy is 3.15 eV at a charge of 0. By these runs that charge is never stable.", "H₂ and O₂ are taken as no richer than at 1000 K and 1 bar, and all else is at 0 K. Steam and hydrogen's other gaseous compounds are counted only as solids at 0 K, so in a crystal that hydrogen reduces easily the true formation energy is higher. With the Fermi level less than 2.48 eV above the valence-band top, or less than 1.48 eV below the conduction-band bottom, its energy is below zero, so it would form until it had pushed the Fermi level back."]}, "run_times": {"this_property": ["Our DFT code, r²SCAN single point, 2 runs (76 atoms): 13 s (12 k-points) and 36 s (72 k-points) on 16 vCPUs (AMD EPYC).", "Our DFT code, r²SCAN single point with band energies, 4 runs (76 atoms): from 15 s (12 k-points, bands at 10 k-points) to 41 s (12 k-points, bands at 54 k-points) on 16 vCPUs (AMD EPYC), summing to 97 s.", "Our DFT code, HSE06 single point with band energies (76 atoms, 9 k-points, bands at 1 k-point): 2.4 min on 32 vCPUs (AMD EPYC).", "Our DFT code, r²SCAN DFPT Γ-point phonons, permittivity and Born charges with their ground state (76 atoms, 12 k-points, further k-points of its own for the field's response): 4.3 min on 16 vCPUs (AMD EPYC).", "pydefect, finite-size charge corrections, 11 runs: 2 to 5 s each on 4 vCPUs (AMD EPYC), summing to 35 s.", "Its runs, timed or not, include those on the perfect crystal, and any on an element, but not those behind its hull of competing phases."]}}